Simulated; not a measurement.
{"series": "Sn in the voids of amorphous compounds that are half Ta", "what_changes": "the other half", "about": "These values are gathered from the members' own records, and the series may have further members that aren't given here. A pair of members is compared in the methods that have both. The methods disagree on it if two put it in opposite orders, each by more than any stated margin, and it's otherwise too close to tell if one is within that margin. Signs are counted likewise. A percentage is null where the mean size is within the margin. Agreement between methods doesn't show that they're right.", "quantities": [{"quantity": "the mean solution energy of an extra atom that was put into a void, against its element, in eV", "methods_and_checks": ["Plane-wave PAW DFT, on paths that a learned potential proposed, in cells of 100 to 120 atoms that learned potentials quenched. The other methods are single points on them, and PBEsol's and RPBE's are scaled to their own volumes. This missed its check. It rests on three loose measurements of Cu's activation energy, with a mark of 25% on average. The last probably includes the energy of solution, and our mean top over the element is 58% under it. We found no value that we could use for amorphous Ta–N, Ta–Si–N, Ti–Si–N, W–N or a carbide. In 32 scored cases in metallic glasses the same barrier was on average 53% off, and too low in all. So these single hops' barriers and rates shouldn't be taken for those of long-range diffusion. No solution energy was checked. Sites differ, so in nitrides and carbides a case's mean solution energy has a standard error of about 0.24 eV (34% of its typical size), and its mean barrier one of 0.23 eV (18%). In other hosts those are 0.16 eV (26%) and 0.18 eV (16%)."], "members": [{"member": "amorphous TaC", "note": "In 2 of 6 places it took a host atom's site. Its record has doubts on 4 of 6 places.", "r²SCAN": 1.49, "PBEsol": 0.92, "RPBE": 1.5}, {"member": "amorphous Ta₅₀C₂₅N₂₅", "note": "In 2 of 6 places it took a host atom's site. Its record has doubts on 4 of 6 places.", "r²SCAN": 1.97, "PBEsol": 1.53, "RPBE": 1.97}, {"member": "amorphous TaN", "note": "In 1 of 6 places it took a host atom's site. Its record has doubts on 2 of 6 places.", "PBEsol": 1.73, "RPBE": 2.1}, {"member": "amorphous Ta₅₀N₃₂O₁₈", "note": "In 1 of 6 places it took a host atom's site. Its record has doubts on 1 of 6 places.", "PBEsol": 1.33, "RPBE": 1.83}]}, {"quantity": "the mean barrier of the lowest single hop that was found from where it came to rest, in eV", "methods_and_checks": ["Plane-wave PAW DFT, on paths that a learned potential proposed, in cells of 100 to 120 atoms that learned potentials quenched. The other methods are single points on them, and PBEsol's and RPBE's are scaled to their own volumes. This missed its check. It rests on three loose measurements of Cu's activation energy, with a mark of 25% on average. The last probably includes the energy of solution, and our mean top over the element is 58% under it. We found no value that we could use for amorphous Ta–N, Ta–Si–N, Ti–Si–N, W–N or a carbide. In 32 scored cases in metallic glasses the same barrier was on average 53% off, and too low in all. So these single hops' barriers and rates shouldn't be taken for those of long-range diffusion. No solution energy was checked. Sites differ, so in nitrides and carbides a case's mean solution energy has a standard error of about 0.24 eV (34% of its typical size), and its mean barrier one of 0.23 eV (18%). In other hosts those are 0.16 eV (26%) and 0.18 eV (16%)."], "members": [{"member": "amorphous TaC", "note": "In 2 of 6 places it took a host atom's site. Its record has doubts on 4 of 6 places.", "r²SCAN": 2.33, "PBEsol": 2.43, "RPBE": 2.19}, {"member": "amorphous Ta₅₀C₂₅N₂₅", "note": "In 2 of 6 places it took a host atom's site. Its record has doubts on 4 of 6 places.", "r²SCAN": 2.2, "PBEsol": 2.28, "RPBE": 1.97}, {"member": "amorphous TaN", "note": "In 1 of 6 places it took a host atom's site. Its record has doubts on 2 of 6 places.", "r²SCAN": 2.54, "PBEsol": 2.51, "RPBE": 2.3}, {"member": "amorphous Ta₅₀N₃₂O₁₈", "note": "In 1 of 6 places it took a host atom's site. Its record has doubts on 1 of 6 places.", "r²SCAN": 1.82, "PBEsol": 1.79, "RPBE": 1.71}], "agreement": {"margin": 0.05, "all methods": {"on_each_member's_sign": {"agree": 4, "disagree": 0}, "on_each_pair's_order": {"agree": 6, "disagree": 0}}, "PBEsol against r²SCAN": {"on_each_member's_sign": {"agree": 4, "disagree": 0}, "on_each_pair's_order": {"agree": 6, "disagree": 0}, "mean_difference": 0.03, "mean_absolute_difference_as_percent_of_the_mean_size": 2.7, "mean_absolute_difference_in_changes_between_members_as_percent_of_their_mean_size": 21.8}, "RPBE against r²SCAN": {"on_each_member's_sign": {"agree": 4, "disagree": 0}, "on_each_pair's_order": {"agree": 6, "disagree": 0}, "mean_difference": -0.18, "mean_absolute_difference_as_percent_of_the_mean_size": 8.1, "mean_absolute_difference_in_changes_between_members_as_percent_of_their_mean_size": 21.0}}}, {"quantity": "the mean energy at that hop's top, against the guest's element, in eV", "methods_and_checks": ["Plane-wave PAW DFT, on paths that a learned potential proposed, in cells of 100 to 120 atoms that learned potentials quenched. The other methods are single points on them, and PBEsol's and RPBE's are scaled to their own volumes. This missed its check. It rests on three loose measurements of Cu's activation energy, with a mark of 25% on average. The last probably includes the energy of solution, and our mean top over the element is 58% under it. We found no value that we could use for amorphous Ta–N, Ta–Si–N, Ti–Si–N, W–N or a carbide. In 32 scored cases in metallic glasses the same barrier was on average 53% off, and too low in all. So these single hops' barriers and rates shouldn't be taken for those of long-range diffusion. No solution energy was checked. Sites differ, so in nitrides and carbides a case's mean solution energy has a standard error of about 0.24 eV (34% of its typical size), and its mean barrier one of 0.23 eV (18%). In other hosts those are 0.16 eV (26%) and 0.18 eV (16%)."], "members": [{"member": "amorphous TaC", "note": "In 2 of 6 places it took a host atom's site. Its record has doubts on 4 of 6 places.", "r²SCAN": 3.82, "PBEsol": 3.36, "RPBE": 3.7}, {"member": "amorphous Ta₅₀C₂₅N₂₅", "note": "In 2 of 6 places it took a host atom's site. Its record has doubts on 4 of 6 places.", "r²SCAN": 4.17, "PBEsol": 3.81, "RPBE": 3.94}, {"member": "amorphous TaN", "note": "In 1 of 6 places it took a host atom's site. Its record has doubts on 2 of 6 places.", "r²SCAN": 4.56, "PBEsol": 4.25, "RPBE": 4.41}, {"member": "amorphous Ta₅₀N₃₂O₁₈", "note": "In 1 of 6 places it took a host atom's site. Its record has doubts on 1 of 6 places.", "r²SCAN": 3.38, "PBEsol": 3.12, "RPBE": 3.54}], "agreement": {"margin": 0.05, "all methods": {"on_each_member's_sign": {"agree": 4, "disagree": 0}, "on_each_pair's_order": {"agree": 6, "disagree": 0}}, "PBEsol against r²SCAN": {"on_each_member's_sign": {"agree": 4, "disagree": 0}, "on_each_pair's_order": {"agree": 6, "disagree": 0}, "mean_difference": -0.347, "mean_absolute_difference_as_percent_of_the_mean_size": 8.7, "mean_absolute_difference_in_changes_between_members_as_percent_of_their_mean_size": 16.7}, "RPBE against r²SCAN": {"on_each_member's_sign": {"agree": 4, "disagree": 0}, "on_each_pair's_order": {"agree": 6, "disagree": 0}, "mean_difference": -0.085, "mean_absolute_difference_as_percent_of_the_mean_size": 4.1, "mean_absolute_difference_in_changes_between_members_as_percent_of_their_mean_size": 30.8}}}]}